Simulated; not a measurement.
{"formula": "Pb2TcF8", "space_group": "C2/m", "property": "band gap", "method": {"name": "HSE06, without phonons or spin–orbit coupling", "program": "dft", "known_error": "In our one test on a magnet of a 4d or 5d metal HSE06's gap was about 2 eV wider than the measured one, and in 44 magnetic insulators of 3d metals it missed by 0.7 eV on average."}, "notes": ["Whether the gap is direct is judged in the zone of the magnetic cell, which is twice as large as the crystal's primitive cell and folds its bands.", "Excitations within a partly filled d shell can absorb light far below this gap.", "Spin–orbit coupling, which is left out, may change this gap.", "The remaining notes are on the crystal's structure and ground state.", "r²SCAN can choose the wrong magnetic order, or give one to a crystal that really has none."], "structure": {"cell": {"a": 10.436, "b": 7.655, "c": 4.773, "beta": 108.97}, "sites": [["Pb", "4i", 0.3429, 0, 0.6547], ["Tc", "2a", 0, 0, 0], ["F", "4i", 0.12, 0, 0.7686], ["F", "4i", 0.4182, 0, 0.1849], ["F", "8j", 0.1171, 0.1793, 0.2474]], "relaxed_in": "r²SCAN", "starting_structure": "a calculated one from the Alexandria database"}, "values": {"band_gap_eV": 4.2, "gap_type": "indirect", "least_direct_gap_eV": 4.28, "band_gap_with_spin_orbit_eV": null}, "ground_state": {"method": "r²SCAN", "program": "dft", "energy_above_hull_meV_per_atom": 0, "band_gap_eV": 2.63, "band_gap_with_spin_orbit_eV": 2.57, "magnetic_order": "antiferromagnetic"}, "notes_on_the_results": {"notes": ["HSE06 with spin–orbit coupling isn't set up here for magnets. The change that the coupling makes in r²SCAN would leave a gap of 4.14 eV, but what it does to this partly filled shell there needn't hold in HSE06."]}, "run_times": {"this_property": ["HSE06 single point with band energies (22 atoms, 30 k-points, bands at 4 k-points, spin-polarised): 30 s on 16 vCPUs (AMD EPYC)."]}}